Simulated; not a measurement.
{"formula": "SiC", "space_group": "R3m", "property": "lattice thermal conductivity", "of": {"temperature_K": 300}, "method": {"name": "the phonons' Boltzmann equation with three-phonon, four-phonon and isotope scattering, and wave-like tunnelling between branches, on forces from r²SCAN", "program": "The DFT code, phono3py 4.13 and FourPhonon 1.3, with our own scripts for the force constants", "known_error": "In our test of r²SCAN near 300 K on 44 crystals that are bonded in three dimensions, it lay typically 13% above single crystals' measured values and 50% above polycrystals', and one in ten was off by a factor of 2."}, "notes": ["The conductivity is a mean over directions, for the perfect lattice as it is at 0 K, whether or not that survives to this temperature.", "The force constants were fitted to the forces in 48 randomly displaced supercells, with Born charges found by perturbation theory with r²SCAN.", "The strongest bonds set the cubic forces' share, which says little of a loosely held atom.", "The carriers' medians are weighted by the heat that each mode carries, and that of the free path needn't be the product of the other two. These medians follow whichever modes still carry the heat, so more scattering can raise them.", "Branches are counted from the lowest at each wavevector.", "The phonons' mesh has 147 wavevectors, and a listed mode's share of the heat is that of all its equivalent wavevectors together. The modes nearest Γ also stand for the longer waves that the mesh misses, so their shares, and those of the lowest frequencies, depend on the mesh.", "Tunnelling between branches is in the conductivity, and is left out of the shares of the heat and of the medians.", "Wavevectors q are in the reciprocal axes of the conventional cell.", "The remaining notes are on the crystal's structure and ground state.", "The gap in r²SCAN is typically 20 to 30% too narrow, by our tests."], "caution": "Some of these results are doubtful; see the notes after them.", "structure": {"cell": {"a": 3.078, "c": 128.457}, "sites": [["Si", "3a", 0, 0, 0], ["Si", "3a", 0, 0, 0.0392], ["Si", "3a", 0, 0, 0.0784], ["Si", "3a", 0, 0, 0.1177], ["Si", "3a", 0, 0, 0.1569], ["Si", "3a", 0, 0, 0.1961], ["Si", "3a", 0, 0, 0.2353], ["Si", "3a", 0, 0, 0.2745], ["Si", "3a", 0, 0, 0.3138], ["Si", "3a", 0, 0, 0.3922], ["Si", "3a", 0, 0, 0.4706], ["Si", "3a", 0, 0, 0.549], ["Si", "3a", 0, 0, 0.6275], ["Si", "3a", 0, 0, 0.6863], ["Si", "3a", 0, 0, 0.7647], ["Si", "3a", 0, 0, 0.8432], ["Si", "3a", 0, 0, 0.9216], ["C", "3a", 0, 0, 0.0147], ["C", "3a", 0, 0, 0.0539], ["C", "3a", 0, 0, 0.0931], ["C", "3a", 0, 0, 0.1324], ["C", "3a", 0, 0, 0.1716], ["C", "3a", 0, 0, 0.2108], ["C", "3a", 0, 0, 0.25], ["C", "3a", 0, 0, 0.2892], ["C", "3a", 0, 0, 0.3285], ["C", "3a", 0, 0, 0.4069], ["C", "3a", 0, 0, 0.4854], ["C", "3a", 0, 0, 0.5638], ["C", "3a", 0, 0, 0.6422], ["C", "3a", 0, 0, 0.701], ["C", "3a", 0, 0, 0.7795], ["C", "3a", 0, 0, 0.8579], ["C", "3a", 0, 0, 0.9363]], "relaxed_in": "r²SCAN", "starting_structure": "a measured one from the Crystallography Open Database"}, "values": {"conductivity_W_per_m_K": 400, "conductivity_by_axis_W_per_m_K": null, "isotopically_pure_conductivity_W_per_m_K": 440, "conductivity_in_100_nm_grains_W_per_m_K": 86, "frequency_below_which_heat_is_carried_in_100_nm_grains_cm-1": {"50%": 298, "90%": 461}, "percent_of_heat_by_the_lowest_three_branches_in_100_nm_grains": 10, "lattice_thermal_diffusivity_mm2_per_s": 190, "isochoric_heat_capacity_MJ_per_m3_K": 2.14, "heat_carriers": {"median_free_path_nm": 740, "median_speed_km_per_s": 6.9, "median_lifetime_ps": 110, "percent_of_heat_capacity_that_carries_half_the_heat": 1.8}, "frequency_below_which_heat_is_carried_cm-1": {"50%": 161, "90%": 346}, "percent_of_heat_by_frequency_cm-1": {"0 to 50": 9, "50 to 100": 5, "100 to 150": 31, "150 to 200": 9, "200 to 250": 16, "250 to 300": 11, "300 to 350": 8, "350 to 400": 3, "400 to 450": 3, "over 450": 3}, "percent_of_heat_by_branch": {"1": 13, "2": 12, "3": 5, "4": 8, "5": 7, "6": 6, "7 to 102": 50}, "modes_that_carry_the_most_heat": [{"branch": 1, "at": "q = (1/7, 0, 0)", "equivalent_wavevectors": 6, "frequency_cm-1": 126, "speed_km_per_s": 6.9, "lifetime_ps": 190, "percent_of_heat": 3.9}, {"branch": 1, "at": "q = (1/7, 0, 1)", "equivalent_wavevectors": 6, "frequency_cm-1": 129, "speed_km_per_s": 6.9, "lifetime_ps": 190, "percent_of_heat": 3.7}, {"branch": 1, "at": "q = (0, 1/7, 1)", "equivalent_wavevectors": 6, "frequency_cm-1": 129, "speed_km_per_s": 6.9, "lifetime_ps": 190, "percent_of_heat": 3.6}, {"branch": 5, "at": "q = (0, 0, 1)", "equivalent_wavevectors": 2, "frequency_cm-1": 38, "speed_km_per_s": 7.2, "lifetime_ps": 1500, "percent_of_heat": 3.5}, {"branch": 4, "at": "q = (0, 0, 1)", "equivalent_wavevectors": 2, "frequency_cm-1": 38, "speed_km_per_s": 7.2, "lifetime_ps": 1500, "percent_of_heat": 3.5}, {"branch": 2, "at": "q = (1/7, 0, 0)", "equivalent_wavevectors": 6, "frequency_cm-1": 132, "speed_km_per_s": 6.5, "lifetime_ps": 200, "percent_of_heat": 3.4}, {"branch": 2, "at": "q = (1/7, 0, 1)", "equivalent_wavevectors": 6, "frequency_cm-1": 133, "speed_km_per_s": 6.5, "lifetime_ps": 200, "percent_of_heat": 3.3}, {"branch": 2, "at": "q = (0, 1/7, 1)", "equivalent_wavevectors": 6, "frequency_cm-1": 134, "speed_km_per_s": 6.5, "lifetime_ps": 190, "percent_of_heat": 3.2}], "heat_capacity_weighted_anharmonic_linewidth_percent_of_frequency": 0.13, "cubic_forces_at_classical_thermal_displacements_percent_of_harmonic": 10, "four_phonon_percent_of_heat_carrying_phonons_scattering": 1, "tunnelling_percent_of_conductivity": 1}, "measured": ["Measured on SiC (6H, P63mc): thermal conductivity 4.9 W/(cm K), or 490 W/(m K) (300 K).", "Measured on SiC (phase not stated): thermal conductivity 5 W/(cm K) (approximate).", "Measured on SiC (hexagonal (listed as wurtzite), P63mc): thermal conductivity 4.9 W/(cm K)."], "ground_state": {"method": "r²SCAN", "program": "dft", "energy_above_hull_meV_per_atom": 0, "magnetic_order": "none"}, "notes_on_the_results": {"notes": ["The values by direction aren't settled, since the mesh of phonons is too coarse for them.", "The conductivity would be 1% higher without four-phonon scattering, and 2% lower in the relaxation-time approximation.", "The grains' walls are taken to scatter every phonon. The conductivity in grains includes 2.9 W/(m K) of tunnelling, which was calculated again with the walls' scattering added to the modes' widths.", "By the fitted force constants, the lowest optical mode at Γ is 56 cm⁻¹, moving the atoms mostly perpendicular to c, with 70% of its kinetic energy on Si and 30% on C; and the lowest mode of the waves that double the cell, at q = (0, 0, 3/2), is 28 cm⁻¹, moving the atoms mostly perpendicular to c, with 70% of its kinetic energy on Si and 30% on C. Under 40 cm⁻¹ the fit can be off by tens of cm⁻¹, and can hide a weak instability. A mode can be low because its atoms are heavy, so these shares needn't show which atom is held most loosely.", "A separate calculation of its harmonic spectrum, by frozen waves, found no imaginary mode at its own wavevectors."]}, "run_times": {"this_property": ["Drawing of randomly displaced supercells: 4 s on 4 vCPUs (AMD EPYC).", "r²SCAN single point, 52 runs: from 12 s (102 atoms, 9 k-points) to 38 s (170 atoms, 15 k-points) on 16 vCPUs, summing to 19 min.", "r²SCAN DFPT permittivity and Born charges with their ground state (34 atoms, 64 k-points, further k-points of its own for the field's response): 90 s on 16 vCPUs (AMD EPYC).", "phono3py and FourPhonon, phonon Boltzmann transport with three-phonon scattering and randomly sampled four-phonon processes, after a fit of force constants to given forces (34 atoms, 147 three-phonon q-points): 8.3 min on 16 vCPUs (AMD EPYC).", "Together these used 7.7 vCPU-hours."]}}